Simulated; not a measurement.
{"formula": "Pb2V2O5(SeO3)2", "space_group": "P-1", "property": "the gap and the moments in a hybrid functional", "method": {"name": "a hybrid functional, starting from the crystal as relaxed in r²SCAN", "program": "dft", "settings": {"hybrid": "r2SCANh"}, "run_in": "r²SCANh", "as_run": ["The DFT code calculated the crystal as relaxed in r²SCAN, with no atom moved, in r²SCANh, which has 10% exact exchange at every range, with the rest of exchange and correlation from r²SCAN."], "in_general": "Bands and any moments are made self-consistent in the hybrid from the ground state's magnetic order, with atoms held and without spin–orbit coupling. The less a crystal screens, the more exact exchange it needs. In our tests against 125 nonmagnetic solids' measured gaps, HSE06 was mostly nearer where PBE0 gave under 5 eV, which averaged 0.5 too wide. PBE0 was nearer above. Beyond 6.5 eV both fell short. The DFT code gives the levels and the moments, and our own scripts find the band edges among them.", "caveats": ["Spin–orbit coupling, which is left out, may narrow this gap. In our tests on 186 insulators with lead, pooled over methods from PBE and r²SCAN to hybrids and G₀W₀, it took 0.3 eV off the gap in the median, and up to 1.4."]}, "notes": ["The DFT code calculated the crystal as relaxed in r²SCAN, with no atom moved, in r²SCANh, which has 10% exact exchange at every range, with the rest of exchange and correlation from r²SCAN."], "structure": {"cell": {"a": 6.864, "b": 7.191, "c": 9.865, "alpha": 96.62, "beta": 93.55, "gamma": 95.54}, "sites": [["Pb", "2i", 0.1308, 0.4494, 0.2516], ["Pb", "2i", 0.1761, 0.1435, 0.8937], ["V", "2i", 0.333, 0.9433, 0.2474], ["V", "2i", 0.3403, 0.8387, 0.5507], ["Se", "2i", 0.3347, 0.661, 0.9525], ["Se", "2i", 0.3407, 0.4032, 0.5993], ["O", "2i", 0.119, 0.75, 0.9224], ["O", "2i", 0.1204, 0.7327, 0.532], ["O", "2i", 0.1345, 0.7827, 0.2253], ["O", "2i", 0.23, 0.3945, 0.7458], ["O", "2i", 0.2575, 0.1216, 0.1764], ["O", "2i", 0.2659, 0.471, 0.0364], ["O", "2i", 0.3328, 0.0226, 0.4328], ["O", "2i", 0.3666, 0.9745, 0.7078], ["O", "2i", 0.4472, 0.7008, 0.3709], ["O", "2i", 0.4512, 0.819, 0.0893], ["O", "2i", 0.4609, 0.6306, 0.6261]], "relaxed_in": "r²SCAN", "starting_structure": "a measured one from the Crystallography Open Database"}, "values": {"band_gap_by_r²SCANh_in_eV": 3.41}, "notes_on_the_results": {"notes": ["Band gap (r²SCANh): 3.41 eV, indirect, from a point near k = (0.34, 0.11, −0.43) to a point near k = (−0.44, 0.37, 0.36). The least direct gap is 3.45 eV, at a point near k = (0.45, 0.34, −0.57). Spin–orbit coupling, which is left out, may narrow this gap. In our tests on 186 insulators with lead, pooled over methods from PBE and r²SCAN to hybrids and G₀W₀, it took 0.3 eV off the gap in the median, and up to 1.4. r²SCAN's own gap is 2.65 eV, and its least direct gap is 2.70 eV. Here k is in the reciprocal axes of the conventional cell."]}, "run_times": {"this_calculation": ["r²SCANh single point with band energies (34 atoms, 24 k-points, bands at 7 k-points): 2.3 min on 32 vCPUs (AMD EPYC)."]}}